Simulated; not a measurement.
{"formula": "Co19Si8B4", "space_group": "C2", "property": "plasma frequency and Fermi velocity", "method": {"name": "r²SCAN", "program": "The DFT code and BoltzTraP2 26.3.1", "known_error": "In our tests on 28 metals, its plasma frequencies missed the measured ones by 13% in the median and were mostly too high, most of all in the magnets Fe and FeSn, at 1.7 and 2.6 times the measured."}, "notes": ["BoltzTraP2 interpolated the bands from 4181 irreducible k-points. The sums over the Fermi surface are at 300 K, without spin–orbit coupling. The plasma frequency is Drude's, unscreened. All electrons are taken to have one mean free path λ, which isn't calculated. Correlations that make electrons heavier are left out.", "These are the figures of the magnetic order that is given, and can change much with that order.", "The remaining notes are on the crystal's structure and ground state.", "r²SCAN can give a metal moments that are too large, or that the real one lacks, and can choose the wrong order."], "structure": {"cell": {"a": 9.507, "b": 8.533, "c": 8.422, "beta": 116.12}, "sites": [["Co", "2a", 0, 0, 0], ["Co", "4c", -0.0017, 0.0002, 0.7172], ["Co", "4c", 0.0737, 0.7028, 0.4093], ["Co", "4c", 0.0738, 0.2962, 0.6652], ["Co", "4c", 0.0776, 0.2933, 0.1632], ["Co", "4c", 0.0774, 0.7071, 0.9123], ["Co", "4c", 0.2028, 0.4256, 0.4787], ["Co", "4c", 0.2029, 0.5733, 0.2237], ["Co", "4c", 0.2069, 0.423, 0.9792], ["Co", "4c", 0.2072, 0.5778, 0.7272], ["Si", "4c", 0.1617, 0.1617, 0.9469], ["Si", "4c", 0.1626, 0.8373, 0.2122], ["Si", "4c", 0.1626, 0.1623, 0.4846], ["Si", "4c", 0.1613, 0.8385, 0.6781], ["B", "2a", 0, 0.499, 0], ["B", "2b", 0, 0.5008, 0.5], ["B", "4c", 0.0032, 0.4998, 0.7546]], "relaxed_in": "r²SCAN", "starting_structure": "a calculated one from the Materials Project"}, "values": {"plasma_frequency_eV": 1.8, "rms_fermi_velocity_1e5_m_per_s": 2.1, "resistivity_times_mean_free_path_1e-16_ohm_m2": 36.8, "lowest_plasma_frequency_eV": 1.32, "highest_plasma_frequency_eV": 2.47, "resistivity_times_mean_free_path_along_best_axis_1e-16_ohm_m2": 23.2, "resistivity_times_mean_free_path_along_worst_axis_1e-16_ohm_m2": 55.9, "spin_polarisation_of_current_percent": 65}, "ground_state": {"method": "r²SCAN", "program": "dft", "energy_above_hull_meV_per_atom": 0, "magnetic_order": "ferromagnetic"}, "notes_on_the_results": {"notes": ["The plasma frequency is 2.47 eV at 3° from c, 1.36 along b and 1.32 at 3° from the normal to the bc plane, with a root mean square of 1.80.", "The resistivity times λ is 23.2 × 10⁻¹⁶ Ω m² at 4° from c, 48.7 along b and 55.9 at 4° from the normal to the bc plane, with a harmonic mean of 36.8.", "The mean plasma frequency is 1.64 eV for the majority spin and 0.75 eV for the minority spin, which add in squares. In these sums the two spins have 0.14 and 0.14 states per eV and atom, with root-mean-square velocities of 2.68 and 1.25 × 10⁵ m/s. With one relaxation time, the current's spin polarisation is 65%, in favour of the majority spin."]}, "run_times": {"this_property": ["r²SCAN single point with band energies, 40 runs (31 atoms, 360 k-points, spin-polarised): from 2.9 min (bands at 72 k-points) to 5.1 min (bands at 209 k-points) on 16 vCPUs (AMD EPYC), summing to 2.9 h.", "BoltzTraP2, band interpolation and Boltzmann transport, 4 runs (31 atoms, 22 bands): from 4 s (72 irreducible k-points) to 16 s (1,438 irreducible k-points) on 4 vCPUs (AMD EPYC), summing to 31 s.", "BoltzTraP2, band interpolation and Boltzmann transport (31 atoms, 22 bands, 4,181 irreducible k-points): 47 s on 32 vCPUs (AMD EPYC).", "Together these used 47 vCPU-hours."]}}